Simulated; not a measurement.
{"formula": "Mg4TeSe3", "space_group": "R3m", "property": "Seebeck coefficient against doping and temperature", "of": {"carriers": "holes"}, "method": {"name": "Boltzmann equation at a constant relaxation time, on r²SCAN's bands with spin–orbit coupling and without rVV10", "program": "The DFT code and BoltzTraP2 26.3.1", "known_error": "In our only tests with gaps over 1 eV in r²SCAN, on three oxides and TiCoSb, whose gaps reach 2.2 eV, it fell short of all 14 measured coefficients, typically by a third. Our checks add no k-points between the lines that a note describes, so a value can occasionally be off by several times what they show, above all where many bands cross near an edge, as in a supercell."}, "notes": ["Each mass is that of one parabolic band with as many holes and the same conductivity or Seebeck coefficient.", "While one sign of carrier conducts, the coefficient depends on how the relaxation time changes with energy, and not on its length. The second set of values has scattering in proportion to the density of states, which in doped crystals missed measurements by more, nearly always falling short, and sometimes had the wrong sign.", "The highest power factor is sought among the dopings of 10¹⁷ to 10²¹ per cm³ that give the coefficient the carriers' own sign, and leave the Fermi level within 0.5 eV of the gap.", "Doping only moves the Fermi level in the static crystal's bands, which is crude at 10²¹ per cm³. Phonon drag and polarons are left out, and whether the crystal can be so doped or so heated isn't calculated.", "The remaining notes are on the crystal's structure and ground state.", "The gap in r²SCAN+rVV10 is typically 20 to 30% too narrow, by our tests.", "With spin–orbit coupling a gap in r²SCAN+rVV10 is usually too narrow, so it needn't be nearer the real one than the gap without."], "caution": "Some of these results are doubtful; see the notes after them.", "structure": {"cell": {"a": 4.278, "c": 42.019}, "sites": [["Mg", "3a", 0, 0, 0], ["Mg", "3a", 0, 0, 0.2403], ["Mg", "3a", 0, 0, 0.4936], ["Mg", "3a", 0, 0, 0.7467], ["Te", "3a", 0, 0, 0.3065], ["Se", "3a", 0, 0, 0.0611], ["Se", "3a", 0, 0, 0.5547], ["Se", "3a", 0, 0, 0.8078]], "relaxed_in": "r²SCAN+rVV10", "starting_structure": "a calculated one, made by putting other elements into a structure from the Materials Project or the Crystallography Open Database and relaxing it with the learned potential PET-OMat"}, "values": {"net_doping_per_cm3": [1e+18, 1e+19, 1e+20, 1e+21], "seebeck_coefficient_microvolt_per_K": {"300 K": [452, 254, 71, 22], "600 K": [514, 316, 124, 47], "900 K": [556, 358, 166, 70]}, "seebeck_coefficient_with_scattering_by_density_of_states_microvolt_per_K": {"300 K": [441, 242, 54, -4], "600 K": [493, 294, 98, 4], "900 K": [526, 327, 130, 12]}, "seebeck_coefficient_by_axis_microvolt_per_K": {"a": {"300 K": [452, 254, 71, 22], "600 K": [514, 316, 124, 47], "900 K": [556, 358, 166, 70]}, "c": {"300 K": [528, 326, 100, 154], "600 K": [560, 360, 153, 148], "900 K": [648, 451, 272, 175]}}, "conductivity_over_relaxation_time_1e18_per_ohm_m_s": {"300 K": [0.049, 0.48, 4.1, 17], "600 K": [0.042, 0.41, 3.6, 17], "900 K": [0.036, 0.35, 3.2, 18]}, "conductivity_over_relaxation_time_by_axis_1e18_per_ohm_m_s": {"a": {"300 K": [0.073, 0.72, 6.2, 25], "600 K": [0.063, 0.62, 5.4, 26], "900 K": [0.053, 0.53, 4.8, 26]}, "c": {"300 K": [7.3e-06, 7.9e-05, 0.0012, 0.032], "600 K": [1e-05, 0.0001, 0.0011, 0.038], "900 K": [1.1e-05, 0.00012, 0.0012, 0.041]}}, "undoped_seebeck_coefficient_microvolt_per_K": {"900 K": -609}, "undoped_seebeck_coefficient_with_scattering_by_density_of_states_microvolt_per_K": {"900 K": -1020}, "undoped_seebeck_coefficient_by_axis_microvolt_per_K": {"a": {"900 K": -399}, "c": {"900 K": -1221}}, "undoped_conductivity_over_relaxation_time_1e18_per_ohm_m_s": {"900 K": 1.8e-05}, "undoped_conductivity_over_relaxation_time_by_axis_1e18_per_ohm_m_s": {"a": {"900 K": 2e-05}, "c": {"900 K": 1.4e-05}}, "undoped_carriers_of_each_sign_per_cm3": {"900 K": 120000000000000.0}, "fermi_level_below_the_valence_band_top_eV": {"300 K": [-0.09, -0.02, 0.09, 0.47], "600 K": [-0.21, -0.09, 0.07, 0.46], "900 K": [-0.36, -0.17, 0.03, 0.44]}, "conductivity_mass_in_electron_masses": {"300 K": [0.58, 0.58, 0.68, 1.7], "600 K": [0.68, 0.68, 0.78, 1.6], "900 K": [0.79, 0.8, 0.89, 1.6]}, "seebeck_mass_in_electron_masses": {"300 K": [0.73, 0.7, 0.53, 0.74], "600 K": [0.59, 0.58, 0.51, 0.79], "900 K": [0.54, 0.54, 0.51, 0.8]}, "highest_power_factor_over_relaxation_time_1e10_W_per_m_K2_s": {"300 K": 3.7, "600 K": 6.3, "900 K": 8.7}, "doping_at_that_power_factor_per_cm3": {"300 K": 3e+19, "600 K": 5e+19, "900 K": 9e+19}, "seebeck_coefficient_at_that_power_factor_microvolt_per_K": {"300 K": 173, "600 K": 176, "900 K": 175}, "gap_of_these_bands_eV": 1.96}, "ground_state": {"method": "r²SCAN+rVV10", "program": "dft", "energy_above_hull_meV_per_atom": 38, "magnetic_order": "none"}, "notes_on_the_results": {"notes": ["The bands have a gap of 1.96 eV, against a gap of 2.23 eV without spin–orbit coupling.", "The sums count the calculated bands' states within 1.2 eV of the band edges, with BoltzTraP2's limit on the Fermi function's argument (fd._FD_XMAX) set to 60. For the second set, our script finds the mean squared velocity at each energy in bins of 0.005 meV, on up to eight randomly shifted k-meshes.", "BoltzTraP2 interpolated the bands from 420 k-points that symmetry leaves distinct, and misses further points near the edges by about 1 meV. The crystal's lattice planes lie up to 14.0 Å apart, so each k-point near a band edge was put on a line of 16 across the zone, at right angles to those planes. As a check, the sums were repeated with lines of half as many, and with a Fourier series that is smoother from one line to the next, each time with other random shifts. That changes the given tables of Seebeck coefficients and conductivities by 4% or less, with a coefficient's size taken as at least 86 μV/K and at most 500.", "The undoped values hang on the gap, and the coefficient above all on the assumption that electrons and holes have the same relaxation time. At 900 K they hold only for a perfect crystal, since a real one's defects can outnumber so few carriers. At 300 and 600 K so few carriers cross the gap that they aren't given.", "The values without an axis are for grains of all orientations side by side. It can conduct under 5% as well along c as it does at best, so the coefficient there is of little use."]}, "run_times": {"this_property": ["r²SCAN single point, 2 runs (8 atoms): 9 s (49 k-points) and 17 s (196 k-points) on 4 vCPUs (AMD EPYC).", "r²SCAN single point with band energies, 2 runs (8 atoms, 49 k-points): 11 s (bands at 8 k-points) and 24 s (bands at 41 k-points) on 4 vCPUs (AMD EPYC).", "r²SCAN+SOC single point with band energies, 3 runs (8 atoms, 49 k-points): from 24 s (bands at 46 k-points) to 44 s (bands at 27 k-points) on 16 vCPUs (AMD EPYC), summing to 1.8 min.", "r²SCAN+SOC single point with band energies, 2 runs (8 atoms, 49 k-points): 7.9 min (bands at 179 k-points) and 8.1 min (bands at 178 k-points) on 4 vCPUs (Intel Xeon).", "BoltzTraP2, band interpolation and Boltzmann transport, 3 runs (8 atoms, 8 bands): from 11 s (220 irreducible k-points) to 18 s (420 irreducible k-points) on 4 vCPUs (AMD EPYC), summing to 44 s.", "Together these used 99 vCPU-minutes."]}}